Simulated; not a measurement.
{"formula": "Rb3Na2I3Cl2", "space_group": "I4/mmm", "property": "band gap", "method": {"name": "HSE06, without phonons or spin–orbit coupling, but for the values that name the coupling", "program": "dft"}, "notes": ["The change that spin–orbit coupling makes to the gap is from HSE06 made self-consistent with it.", "Coordinates of k are in the reciprocal axes of the conventional cell."], "structure": {"cell": {"a": 5.165, "c": 29.855}, "sites": [["Rb", "2a", 0, 0, 0], ["Rb", "4e", 0, 0, 0.3806], ["Na", "4d", 0, 0.5, 0.25], ["I", "2b", 0, 0, 0.5], ["I", "4e", 0, 0, 0.1272], ["Cl", "4e", 0, 0, 0.2742]], "relaxed_in": "r²SCAN+rVV10", "starting_structure": "a calculated one from the Alexandria database"}, "values": {"band_gap_eV": 4.74, "gap_type": "direct", "valence_top_at": "Γ", "conduction_bottom_at": "Γ", "least_direct_gap_eV": 4.74, "band_gap_with_spin_orbit_eV": 4.41, "least_direct_gap_with_spin_orbit_eV": 4.41}, "ground_state": {"method": "r²SCAN+rVV10", "program": "dft", "energy_above_hull_meV_per_atom": 63, "band_gap_eV": 4.24, "band_gap_with_spin_orbit_eV": 3.93, "magnetic_order": "none"}, "notes_on_the_results": {"notes": ["The valence bands are as high at the zone-boundary point k = (0, 0, 1), to within 0.01 eV."], "on_the_method": {"known_error": "In our tests on ten ionic halides to which it gave 4 to 6 eV, HSE06 was 1.1 to 2.6 eV narrower than the measured band gap."}}, "run_times": {"this_property": ["HSE06 single point with band energies, 2 runs (10 atoms, 25 k-points): 12 s (bands at 1 k-point) and 27 s (bands at 4 k-points) on 16 vCPUs (Intel Xeon).", "HSE06+SOC single point with band energies (10 atoms, 25 k-points, bands at 1 k-point): 59 s on 32 vCPUs (Intel Xeon).", "Together these used 42 vCPU-minutes."]}}